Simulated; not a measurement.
{"formula": "La7SiBi2N2", "space_group": "I4/mmm", "property": "Bader charges", "method": {"name": "r²SCAN+rVV10, with Bader's analysis of the density", "program": "our DFT code", "known_error": "In our tests on over 100 crystals, our DFT code's and VASP's mean charges of an element differed by 0.01 e in the median, and by about 0.3 e at most, in perchlorates, where our DFT code's match a calculation with all the electrons."}, "notes": ["Sites are numbered by element in the order of the structure's list, and are given only where an element's atoms differ by 0.05 e or more.", "A Bader charge is not an oxidation state: in a salt it's usually smaller, and in an alloy it also counts how the atoms share the space.", "Our own script averages the atoms' charges, and gives any maximum of the density on a bond between two like atoms of a non-metal or metalloid to those atoms.", "Electrons between the atoms, as in an electride, count as an atom's unless the density has a maximum there.", "The values leave out spin–orbit coupling."], "values": {"mean_charges_e": {"La": 1.3, "Si": -1.99, "Bi": -1.74, "N": -1.81}, "charges_of_unlike_sites_e": {"La1": 0.94, "La2": 1.55, "La3": 1.26}, "mean_basin_volumes_Å3": {"La": 24.2, "Si": 35.2, "Bi": 49.7, "N": 14.1}}, "structure": {"cell": {"a": 4.989, "c": 26.709}, "sites": [["La", "2a", 0, 0, 0], ["La", "4e", 0, 0, 0.1906], ["La", "8g", 0, 0.5, 0.0863], ["Si", "2b", 0, 0, 0.5], ["Bi", "4e", 0, 0, 0.3188], ["N", "4e", 0, 0, 0.1001]], "relaxed_in": "r²SCAN+rVV10", "starting_structure": "a calculated one from the Alexandria database"}, "ground_state": {"method": "r²SCAN+rVV10", "program": "our DFT code", "energy_above_hull_meV_per_atom": 30, "magnetic_order": "none"}, "run_times": {"this_property": ["Our DFT code, r²SCAN+rVV10 single point with Bader charges (12 atoms, 256 k-points): 44 s on 4 vCPUs (AMD EPYC)."]}}